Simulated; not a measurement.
{"material": "amorphous Sc₀.₈Si₀.₂O₁.₆ on monolayer WS₂", "family": "amorphous insulators on monolayer channels", "design": {"channel": "WS2", "host": "Sc", "guest": "Si", "share": 0.2, "nitrogen": 0}, "what": "one periodic stack of amorphous Sc₀.₈Si₀.₂O₁.₆ and monolayer WS₂, with two interfaces", "formula": "Sc36W12H8O76S24Si9", "method": "A stack is periodic, with one perfect trigonal prismatic sheet of 12 formula units between the two faces of a film of the insulator. The film was melted and quenched alone by the learned potential PET-MAD, with every mass set to 25 u, and four hydrogens on each face, which extra anions balance (two H₂O in an oxide). Restraints kept it within 21 Å, the anions apart, and each hydrogen on an anion near its face. That potential, with D3's dispersion, laid the sheet on the film and set the stack's height. Then r²SCAN+rVV10 relaxed its atoms for up to about eight steps at Γ, and r²SCAN at one other k-point lined up the sheet and the film's middle by the potentials at their atoms. The insulator's edges are medians over 6 cells of the glass alone, which PET-MAD quenched and r²SCAN relaxed. They are from PBE0 with 1/ε∞ of exact exchange, in one snapshot of PET-MAD's zero-point and 300 K vibrations. The sheet is cut from the 2H crystal, as r²SCAN+rVV10 relaxes that. Its edges are the free sheet's in HSE06, each moved as spin–orbit coupling moves r²SCAN's. The code is our DFT code, but for the crystal, the spin–orbit shifts and the glass's ε∞, which are VASP's.", "check_against_measurements": {"summary": "This method failed its check, against 20 barriers for holes by photoemission on MoS₂ and WS₂ of one or more layers. A change of insulator was 1.31 eV off (root mean square), where 0.5 was allowed and predicting no change gives 1.28. The values were 1.0 eV off, and the worst, one each of TiO₂ and ZnO, 2.5 eV. Three changes of channel on silica were 0.95 eV off, against 0.57. Six conduction edges by internal photoemission were from 0.4 eV too low to 1.4 eV too high. These figures are from before hydrogen was tethered to the anions in the melt. The channel's gap, which the barrier for electrons subtracts, is unchecked, as are the density, the permittivity and the bonds.", "properties": {}}, "caveats": ["The barriers rest on the dipoles of the film's faces, which the potential and the assumed amount of hydrogen set, and the standard errors leave that out. The potential feels no long-range field, and nothing keeps a film unpolarised. So a stack's barriers are for the film's middle, between faces whose own can differ by 2 eV. An insulator that is grown on a sheet may meet it quite differently, and its screening of the sheet's gap isn't included.", "A stack has a gap if r²SCAN gives it over 0.3 eV at its one k-point. The others are averaged in, and the mean is unsound if they are the majority.", "By our own rule, a cell is partly crystallised if its cations' strongest Bragg peak is over half a perfect crystal's. Glassy ones have 0.15 to 0.4 of it, and some lie between.", "The hybrid's gaps of these glasses can miss those of real films by about 2 eV either way. Silica's is 9.9 eV against a measured 8.9 (Afanas'ev and Stesmans, 2000).", "The quick quench leaves defects in some films, such as molecules of water, or silicon with under four anions."], "this_stack": {"electron_barrier_ev": 2.28, "hole_barrier_ev": 2.116, "r2scan_gap_at_one_k_point_ev": 2.36}, "mean_of_all_stacks": {"electron_barrier_ev": 2.26, "hole_barrier_ev": 2.135, "percent_with_a_gap": 100.0}, "partly_crystallised": false, "strongest_bragg_peak_of_the_cations": 0.273, "closest_pair_across_without_hydrogen": {"atoms": "S–O", "angstrom": 2.98}, "hydrogens_on_no_anion": 0, "oxygens_with_two_or_more_hydrogens": 0, "silicons_with_under_four_anions": 0, "quench_ps": 14.7, "structure_from_learned_potential": {"lattice_angstrom": [[10.97, 0.0, 0.0], [-5.485, 9.5, 0.0], [0.0, 0.0, 22.486]], "sites_fractional": [["W", 0.1323, 0.6836, 0.0699], ["S", 0.7986, 0.3502, 0.9997], ["S", 0.7996, 0.3505, 0.1394], ["W", 0.2978, 0.0159, 0.0701], ["S", 0.9632, 0.6836, 0.0015], ["S", 0.9626, 0.6851, 0.1367], ["W", 0.1329, 0.1835, 0.0689], ["S", 0.797, 0.849, 0.9994], ["S", 0.7989, 0.852, 0.1389], ["W", 0.2988, 0.5165, 0.0701], ["S", 0.9673, 0.1851, 0.9986], ["S", 0.966, 0.1835, 0.138], ["W", 0.4654, 0.8496, 0.0701], ["S", 0.1326, 0.5178, 0.0009], ["S", 0.1316, 0.5166, 0.1392], ["W", 0.4653, 0.3496, 0.0704], ["S", 0.1334, 0.0171, 0.9997], ["S", 0.1318, 0.0182, 0.1388], ["W", 0.632, 0.6835, 0.0702], ["S", 0.3007, 0.3514, 0.0007], ["S", 0.2978, 0.3493, 0.1394], ["W", 0.7985, 0.0166, 0.0685], ["S", 0.4649, 0.6827, 0.0004], ["S", 0.4648, 0.6832, 0.1397], ["W", 0.6335, 0.1835, 0.0697], ["S", 0.2995, 0.8503, 0.0009], ["S", 0.2978, 0.8496, 0.1396], ["W", 0.7963, 0.5142, 0.0697], ["S", 0.4651, 0.1827, 0.001], ["S", 0.4664, 0.1828, 0.1392], ["W", 0.9647, 0.8533, 0.0691], ["S", 0.6304, 0.5159, 0.0008], ["S", 0.6318, 0.5157, 0.14], ["W", 0.9652, 0.3505, 0.0693], ["S", 0.6304, 0.0156, 0.9998], ["S", 0.633, 0.0169, 0.1391], ["Sc", 0.1896, 0.7857, 0.3081], ["Sc", 0.2791, 0.8169, 0.8336], ["O", 0.151, 0.6175, 0.3619], ["Sc", 0.8172, 0.8063, 0.4642], ["Sc", 0.5056, 0.0795, 0.3597], ["Sc", 0.9778, 0.9014, 0.3214], ["O", 0.8504, 0.2504, 0.7116], ["O", 0.7041, 0.6433, 0.391], ["O", 0.2516, 0.485, 0.8788], ["O", 0.5657, 0.3202, 0.7323], ["O", 0.9292, 0.1867, 0.4615], ["Si", 0.7084, 0.2946, 0.7192], ["O", 0.7948, 0.7872, 0.288], ["O", 0.5293, 0.9886, 0.6397], ["O", 0.4992, 0.9555, 0.5202], ["Sc", 0.0729, 0.1883, 0.4026], ["Sc", 0.8959, 0.2888, 0.6231], ["O", 0.1701, 0.1535, 0.4705], ["Si", 0.5162, 0.547, 0.5349], ["Sc", 0.555, 0.9215, 0.722], ["O", 0.0511, 0.343, 0.5603], ["O", 0.97, 0.3826, 0.8416], ["O", 0.3212, 0.4273, 0.674], ["O", 0.8312, 0.4547, 0.7483], ["O", 0.3516, 0.1127, 0.6331], ["Sc", 0.014, 0.142, 0.5393], ["Sc", 0.0388, 0.6578, 0.4316], ["O", 0.5184, 0.7275, 0.7533], ["O", 0.3227, 0.0437, 0.5081], ["Sc", 0.6376, 0.4622, 0.439], ["Sc", 0.569, 0.1409, 0.5789], ["Sc", 0.8397, 0.8781, 0.6174], ["O", 0.8422, 0.474, 0.4321], ["Si", 0.31, 0.1429, 0.8534], ["O", 0.3444, 0.8942, 0.7438], ["O", 0.1715, 0.3882, 0.3843], ["Sc", 0.2756, 0.3021, 0.7412], ["O", 0.9573, 0.0034, 0.8049], ["Sc", 0.9271, 0.0963, 0.7241], ["O", 0.5673, 0.7582, 0.3384], ["O", 0.6055, 0.1297, 0.7443], ["O", 0.6815, 0.6145, 0.5108], ["O", 0.1112, 0.686, 0.8894], ["O", 0.7998, 0.4709, 0.2859], ["O", 0.9171, 0.106, 0.6307], ["O", 0.3816, 0.2192, 0.2684], ["O", 0.4183, 0.6158, 0.5471], ["Sc", 0.7837, 0.3504, 0.3576], ["Sc", 0.0174, 0.4141, 0.7523], ["Sc", 0.7031, 0.0461, 0.4686], ["Sc", 0.578, 0.3727, 0.2787], ["O", 0.7066, 0.3103, 0.6426], ["Si", 0.3283, 0.8972, 0.5091], ["O", 0.7049, 0.1801, 0.4093], ["O", 0.759, 0.189, 0.5456], ["O", 0.8457, 0.943, 0.5307], ["O", 0.4046, 0.9123, 0.2957], ["Sc", 0.1524, 0.9622, 0.4391], ["O", 0.4236, 0.7898, 0.8603], ["O", 0.9954, 0.7831, 0.4889], ["O", 0.7557, 0.4967, 0.8689], ["Sc", 0.42, 0.1036, 0.7182], ["O", 0.6796, 0.613, 0.7307], ["O", 0.5899, 0.3307, 0.3686], ["Sc", 0.7161, 0.4753, 0.5834], ["Sc", 0.2315, 0.4783, 0.6106], ["Sc", 0.4485, 0.6316, 0.8354], ["O", 0.2758, 0.9873, 0.8704], ["O", 0.7383, 0.9767, 0.7537], ["O", 0.898, 0.8717, 0.7057], ["Sc", 0.9229, 0.3708, 0.4966], ["Sc", 0.357, 0.2396, 0.522], ["Sc", 0.5155, 0.6084, 0.6825], ["O", 0.2455, 0.8295, 0.4483], ["O", 0.3745, 0.644, 0.4211], ["O", 0.0933, 0.2822, 0.7692], ["O", 0.8336, 0.6771, 0.616], ["Si", 0.2087, 0.5403, 0.4067], ["Sc", 0.0322, 0.7368, 0.5791], ["O", 0.2141, 0.223, 0.5845], ["O", 0.0526, 0.7964, 0.3689], ["Si", 0.192, 0.0913, 0.6278], ["O", 0.4789, 0.2685, 0.8627], ["O", 0.2519, 0.7927, 0.5647], ["O", 0.3082, 0.0655, 0.3683], ["O", 0.1605, 0.9469, 0.2716], ["O", 0.1416, 0.1075, 0.6941], ["O", 0.0817, 0.475, 0.6645], ["Sc", 0.089, 0.2907, 0.8612], ["O", 0.5308, 0.4856, 0.5991], ["O", 0.6422, 0.6645, 0.8459], ["O", 0.6443, 0.8312, 0.4519], ["O", 0.3559, 0.6777, 0.6527], ["O", 0.073, 0.7447, 0.6679], ["O", 0.956, 0.9574, 0.4062], ["Si", 0.6577, 0.6778, 0.3248], ["Sc", 0.6065, 0.4695, 0.8008], ["O", 0.2924, 0.1285, 0.7792], ["O", 0.6318, 0.7942, 0.6337], ["Si", 0.2524, 0.1012, 0.3043], ["O", 0.9613, 0.7393, 0.7897], ["O", 0.1214, 0.1262, 0.3226], ["Sc", 0.8794, 0.6652, 0.7067], ["O", 0.5137, 0.9277, 0.4033], ["O", 0.416, 0.4456, 0.7927], ["Sc", 0.4778, 0.8096, 0.5903], ["O", 0.5789, 0.3069, 0.5278], ["O", 0.5598, 0.5355, 0.2893], ["O", 0.0695, 0.9515, 0.5951], ["O", 0.1106, 0.5257, 0.465], ["O", 0.91, 0.5079, 0.5575], ["O", 0.1405, 0.623, 0.7776], ["O", 0.6408, 0.1927, 0.2905], ["O", 0.0633, 0.6445, 0.252], ["Si", 0.5188, 0.7839, 0.4031], ["Sc", 0.9501, 0.5628, 0.8355], ["Sc", 0.7488, 0.807, 0.7817], ["O", 0.2087, 0.2003, 0.8748], ["Sc", 0.2131, 0.7043, 0.6978], ["O", 0.4427, 0.428, 0.4811], ["Sc", 0.07, 0.9443, 0.7667], ["H", 0.6526, 0.1472, 0.2561], ["H", 0.0507, 0.6804, 0.2149], ["H", 0.4604, 0.8676, 0.2897], ["H", 0.8933, 0.5406, 0.2695], ["H", 0.0996, 0.7376, 0.9214], ["H", 0.2142, 0.544, 0.8918], ["H", 0.5355, 0.2463, 0.8882], ["H", 0.7405, 0.5586, 0.8947]]}, "structure_after_r2scan": {"lattice_angstrom": [[10.97, 0.0, 0.0], [-5.485, 9.5, 0.0], [0.0, 0.0, 22.486]], "sites_fractional": [["W", 0.1155, 0.6878, 0.0699], ["S", 0.7822, 0.3542, 0.9991], ["S", 0.7822, 0.3541, 0.1392], ["W", 0.2813, 0.0205, 0.0703], ["S", 0.9472, 0.6884, 0.0004], ["S", 0.9457, 0.6889, 0.1373], ["W", 0.1167, 0.1884, 0.0694], ["S", 0.7806, 0.8537, 0.999], ["S", 0.7822, 0.8564, 0.1392], ["W", 0.2824, 0.521, 0.0706], ["S", 0.9511, 0.1895, 0.9986], ["S", 0.9487, 0.1877, 0.1385], ["W", 0.4491, 0.8544, 0.0701], ["S", 0.1167, 0.5218, 0.0006], ["S", 0.1147, 0.5206, 0.1397], ["W", 0.4484, 0.3543, 0.0702], ["S", 0.1163, 0.0217, 0.9996], ["S", 0.1147, 0.022, 0.1395], ["W", 0.6156, 0.688, 0.0701], ["S", 0.2836, 0.3561, 0.0005], ["S", 0.2818, 0.3538, 0.1403], ["W", 0.7819, 0.0211, 0.0685], ["S", 0.4487, 0.6873, 0.0004], ["S", 0.4493, 0.6881, 0.1403], ["W", 0.6163, 0.1875, 0.0691], ["S", 0.2832, 0.8552, 0.0009], ["S", 0.2818, 0.8541, 0.14], ["W", 0.7802, 0.5194, 0.0691], ["S", 0.4478, 0.1871, 0.0005], ["S", 0.4503, 0.1873, 0.1392], ["W", 0.9481, 0.8569, 0.0691], ["S", 0.6138, 0.5206, 0.0001], ["S", 0.6157, 0.5202, 0.14], ["W", 0.9492, 0.355, 0.0693], ["S", 0.6141, 0.02, 0.9992], ["S", 0.617, 0.0218, 0.1393], ["Sc", 0.1959, 0.7837, 0.309], ["Sc", 0.2784, 0.815, 0.832], ["O", 0.1521, 0.6117, 0.3609], ["Sc", 0.8221, 0.8022, 0.4648], ["Sc", 0.5134, 0.0775, 0.3615], ["Sc", 0.9837, 0.8981, 0.3224], ["O", 0.8544, 0.2504, 0.7107], ["O", 0.7127, 0.6413, 0.3921], ["O", 0.2513, 0.4848, 0.8763], ["O", 0.5705, 0.3206, 0.7306], ["O", 0.9374, 0.1837, 0.4628], ["Si", 0.7133, 0.2939, 0.7184], ["O", 0.8004, 0.7833, 0.2885], ["O", 0.5376, 0.9873, 0.6405], ["O", 0.5042, 0.9504, 0.5214], ["Sc", 0.0789, 0.1852, 0.4035], ["Sc", 0.9004, 0.2886, 0.6221], ["O", 0.1781, 0.1508, 0.4707], ["Si", 0.5213, 0.5437, 0.5349], ["Sc", 0.5576, 0.922, 0.7242], ["O", 0.0557, 0.3406, 0.5603], ["O", 0.9731, 0.383, 0.8402], ["O", 0.3219, 0.4261, 0.6716], ["O", 0.8361, 0.4547, 0.7472], ["O", 0.3562, 0.1092, 0.6326], ["Sc", 0.0205, 0.1391, 0.5403], ["Sc", 0.0433, 0.6548, 0.4322], ["O", 0.524, 0.7287, 0.7535], ["O", 0.3293, 0.0401, 0.5097], ["Sc", 0.6432, 0.4569, 0.4399], ["Sc", 0.5734, 0.1367, 0.5784], ["Sc", 0.8443, 0.8756, 0.6177], ["O", 0.8472, 0.4709, 0.4321], ["Si", 0.3117, 0.1432, 0.8524], ["O", 0.3472, 0.8955, 0.7435], ["O", 0.1773, 0.3851, 0.3835], ["Sc", 0.2768, 0.3015, 0.739], ["O", 0.9639, 0.0062, 0.8047], ["Sc", 0.9303, 0.0957, 0.7235], ["O", 0.5749, 0.7561, 0.3402], ["O", 0.6105, 0.1306, 0.7449], ["O", 0.6877, 0.6107, 0.5118], ["O", 0.113, 0.6834, 0.8899], ["O", 0.8044, 0.467, 0.2868], ["O", 0.9222, 0.1043, 0.6306], ["O", 0.3886, 0.2161, 0.2696], ["O", 0.4239, 0.613, 0.5476], ["Sc", 0.7931, 0.347, 0.358], ["Sc", 0.0218, 0.4165, 0.7506], ["Sc", 0.7126, 0.0408, 0.47], ["Sc", 0.5843, 0.369, 0.2815], ["O", 0.7097, 0.3072, 0.6419], ["Si", 0.3336, 0.8927, 0.51], ["O", 0.7197, 0.1805, 0.411], ["O", 0.7639, 0.1852, 0.5455], ["O", 0.8479, 0.9415, 0.5306], ["O", 0.4119, 0.909, 0.2982], ["Sc", 0.1593, 0.9596, 0.4401], ["O", 0.4267, 0.792, 0.8569], ["O", 0.0003, 0.7802, 0.4893], ["O", 0.7583, 0.5031, 0.8682], ["Sc", 0.4248, 0.1045, 0.7182], ["O", 0.6857, 0.614, 0.7313], ["O", 0.5964, 0.3236, 0.3704], ["Sc", 0.72, 0.472, 0.5831], ["Sc", 0.2351, 0.4816, 0.6086], ["Sc", 0.4511, 0.6318, 0.8348], ["O", 0.2682, 0.9841, 0.868], ["O", 0.7429, 0.9762, 0.7534], ["O", 0.9024, 0.8708, 0.7061], ["Sc", 0.9239, 0.3646, 0.4953], ["Sc", 0.3637, 0.2381, 0.5224], ["Sc", 0.5163, 0.6041, 0.6846], ["O", 0.2518, 0.8264, 0.4487], ["O", 0.3768, 0.6429, 0.4209], ["O", 0.0967, 0.2837, 0.7676], ["O", 0.8384, 0.6739, 0.6164], ["Si", 0.2118, 0.5362, 0.4059], ["Sc", 0.0354, 0.7329, 0.5791], ["O", 0.2199, 0.2201, 0.5842], ["O", 0.0605, 0.7955, 0.37], ["Si", 0.1969, 0.088, 0.6271], ["O", 0.4829, 0.2647, 0.8594], ["O", 0.2541, 0.7875, 0.5652], ["O", 0.3149, 0.0611, 0.3688], ["O", 0.1673, 0.9446, 0.2722], ["O", 0.1466, 0.1046, 0.6934], ["O", 0.0854, 0.4795, 0.6633], ["Sc", 0.0893, 0.2887, 0.8588], ["O", 0.5327, 0.4769, 0.5982], ["O", 0.6444, 0.6634, 0.8465], ["O", 0.6459, 0.8225, 0.4546], ["O", 0.3628, 0.6789, 0.653], ["O", 0.0786, 0.7498, 0.6681], ["O", 0.961, 0.9543, 0.4071], ["Si", 0.6643, 0.6748, 0.3263], ["Sc", 0.6081, 0.4665, 0.7993], ["O", 0.298, 0.1328, 0.7784], ["O", 0.6373, 0.7872, 0.6342], ["Si", 0.259, 0.0981, 0.3052], ["O", 0.9671, 0.7392, 0.79], ["O", 0.1285, 0.1229, 0.324], ["Sc", 0.8844, 0.665, 0.7069], ["O", 0.5254, 0.9282, 0.4052], ["O", 0.4218, 0.4513, 0.7872], ["Sc", 0.4883, 0.8082, 0.591], ["O", 0.5857, 0.3039, 0.5261], ["O", 0.5651, 0.5311, 0.2919], ["O", 0.0726, 0.9502, 0.5939], ["O", 0.1137, 0.5209, 0.4642], ["O", 0.9137, 0.5034, 0.557], ["O", 0.145, 0.6243, 0.7766], ["O", 0.6479, 0.1888, 0.2922], ["O", 0.0598, 0.6514, 0.2519], ["Si", 0.524, 0.7807, 0.4044], ["Sc", 0.9518, 0.5616, 0.8355], ["Sc", 0.7536, 0.8076, 0.7821], ["O", 0.2153, 0.2057, 0.8744], ["Sc", 0.2178, 0.7062, 0.6963], ["O", 0.4486, 0.4258, 0.4808], ["Sc", 0.0756, 0.9443, 0.7669], ["H", 0.658, 0.1423, 0.2578], ["H", 0.0437, 0.7001, 0.2198], ["H", 0.4677, 0.8644, 0.2916], ["H", 0.8975, 0.5417, 0.2714], ["H", 0.1043, 0.7429, 0.9191], ["H", 0.2113, 0.5429, 0.8876], ["H", 0.5352, 0.2625, 0.8934], ["H", 0.7456, 0.5778, 0.8853]]}, "definitions": "The barrier for holes is the channel's valence edge less the insulator's, and that for electrons is the insulator's conduction edge less the channel's. By our own rule, the glass's valence edge passes over one filled level for every 20 anions, which in oxides usually puts it 0.2 to 0.7 eV under the highest, and with nitrogen can put it further. Its conduction edge passes over up to as many empty levels that are spread over fewer than ten atoms.", "run_times": ["r²SCAN and HSE06 on the channel in our DFT code, 2 runs (3 to 12 atoms): 22 to 28 s each on 16 vCPUs (AMD EPYC, Intel Xeon).", "melt, quench and vibrations of the glass with PET-MAD, 6 runs (104 atoms): 2,207 to 3,698 s each on 4 vCPUs (AMD EPYC).", "r²SCAN relaxation of the glass in our DFT code, 6 runs (104 atoms): 106 to 353 s each on 16 vCPUs (AMD EPYC, Intel Xeon).", "levels of the glass in our DFT code, once with HSE06 and twice with dielectric-dependent PBE0, 6 runs (104 atoms): 241 to 476 s each on 16 vCPUs (AMD EPYC, Intel Xeon).", "melt and quench of the film with PET-MAD, 16 runs (129 atoms): 1,829 to 2,538 s each on 4 vCPUs (AMD EPYC).", "relaxation of the sheet on the film with PET-MAD and D3, 16 runs (165 atoms): 393 to 1,036 s each on 4 vCPUs (AMD EPYC).", "r²SCAN+rVV10 relaxation of the stack in our DFT code, 16 runs (165 atoms): 64 to 180 s each on 16 vCPUs (AMD EPYC, Intel Xeon)."]}